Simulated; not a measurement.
{"formula": "CrFe2Pd8", "space_group": "C2/m", "property": "Bader charges", "method": {"name": "r²SCAN, with Bader's analysis of the density", "program": "our DFT code", "known_error": "In our tests on over 100 crystals, our DFT code's and VASP's mean charges of an element differed by 0.01 e in the median, and by about 0.3 e at most, in perchlorates, where our DFT code's match a calculation with all the electrons."}, "notes": ["Sites are numbered by element in the order of the structure's list, and are given only where an element's atoms differ by 0.05 e or more.", "A Bader charge is not an oxidation state: in a salt it's usually smaller, and in an alloy it also counts how the atoms share the space.", "Our own script averages the atoms' charges, and gives any maximum of the density on a bond between two like atoms of a non-metal or metalloid to those atoms.", "Electrons between the atoms, as in an electride, count as an atom's unless the density has a maximum there.", "The remaining notes are on the crystal's structure and ground state.", "r²SCAN puts the magnetic metals Cr, Fe and Co too low in energy beside many of their compounds, so one that has been made can seem unstable, most of all where that element is among its competing phases.", "r²SCAN can give a metal moments that are too large, or that the real one lacks, and can choose the wrong order."], "structure": {"cell": {"a": 13.769, "b": 3.936, "c": 6.164, "beta": 106.98}, "sites": [["Cr", "2a", 0, 0, 0], ["Fe", "4i", 0.277, 0, 0.349], ["Pd", "4i", 0.0996, 0, 0.4603], ["Pd", "4i", 0.1802, 0, 0.918], ["Pd", "4i", 0.3538, 0, 0.7947], ["Pd", "4i", 0.4557, 0, 0.2673]], "relaxed_in": "r²SCAN", "starting_structure": "a calculated one from the Alexandria database"}, "values": {"mean_charges_e": {"Cr": 1.0, "Fe": 0.8, "Pd": -0.33}, "charges_of_unlike_sites_e": {"Pd1": -0.33, "Pd2": -0.31, "Pd3": -0.38, "Pd4": -0.29}, "mean_basin_volumes_Å3": {"Cr": 10.9, "Fe": 10.6, "Pd": 16.0}}, "ground_state": {"method": "r²SCAN", "program": "our DFT code", "energy_above_hull_meV_per_atom": 6, "magnetic_order": "ferrimagnetic"}, "run_times": {"this_property": ["Our DFT code, r²SCAN single point with Bader charges (11 atoms, 600 k-points, spin-polarised): 69 s on 16 vCPUs (AMD EPYC)."]}}